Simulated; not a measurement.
{"step": "Ni(CH2CHCH2)(Cp)* → Ni(Cp)* + CH2CHCH2*", "abbreviations": {"Cp": "cyclopentadienyl, C5H5"}, "face": "NiAl(110)", "about": "Part of a network of reactions for the thermal atomic layer deposition of NiAl on itself. The slab was cut from the crystal at rev-vdW-DF2's lattice (a = 2.881 Å), and is 6.2 Å thick, with its lowest 50% of atoms held and Al and Ni outermost. In rev-vdW-DF2 it had the lowest surface energy of 8 endings of 5 low-index faces that aren't polar, each in its smallest cell, at chemical potentials midway between those of the film's equilibria with its two neighbouring solids. In rev-vdW-DF2's tests of this slab with Cl, CO and an adatom, a finer k-mesh than the energies' moved an energy of adsorption by up to 0.02 eV (1.2%), a wider cell (where the site was the same) by 0.01 eV (1.1%), and more held layers by 0.04 eV (2.9%), where the percentages are of those energies' mean size.", "method": "Plane-wave PAW DFT in our DFT code. rev-vdW-DF2 made the structures and vibrations, from starts that learned potentials proposed, and r²SCAN+rVV10, optB88-vdW and RPBE are single points on those structures. optB88-vdW is close kin to rev-vdW-DF2, so their agreement shows little, and RPBE has no dispersion, so it binds large fragments too weakly. A star marks what is adsorbed. Each fragment is alone in its cell on a clean face, where a film that grows is crowded and rough. Energies are electronic, with no zero-point energy unless they say so. The slab is Al32Ni32, with its lowest 32 atoms held, in a cell of 0.94 nm² by 27.5 Å, with a dipole correction. Its k-mesh is 2×2 shifted for structures and 3×3 for energies, which are extrapolated from a Gaussian smearing of 0.2 eV. Each energy had a search for lower electronic states. rev-vdW-DF2's also tested for a magnet, and the other methods have spin only where it found one. Wavenumbers are with the slab held still, so by the reduced mass the stretch of a bond to one of its atoms is too low, by up to about half where that atom is much the lighter. Reactants and products are each at their lowest found, and apart, from runs that aren't among those timed here. For a metal complex that any cycle doses, a whole silane, H2, O2, O3 and N2O, that is only among the forms in which it lands from the gas. Free molecules and solids were relaxed in rev-vdW-DF2 too, in cells and meshes of their own, and each method has one cutoff for them and the slab. Atoms count as bonded within 1.22 times the sum of their covalent radii plus 0.1 Å, and hollows of different stacking aren't told apart.", "search": "The learned potential PET-MAD began 32 scans, and refined the lowest, which it also tried at 24 other places. Another learned potential climbed from 32 copies of the lowest tops. DFT tried 4 of the lowest paths, and a lower one may exist. Moves between sites and conformers are taken to be faster than the step. One calculator jumped between all these structures, which is the likely cause of any warning on its trajectory's energy.", "known_errors": ["Against 15 barriers of small molecules on Ru, Rh, Ir and NiAl, derived from measurements (three are those of functionals that match molecular beams, one of them RPBE), the mean absolute error was 0.41 eV (46% of the mean size) in rev-vdW-DF2, 0.50 (55%) in r²SCAN+rVV10, 0.35 (39%) in optB88-vdW and 0.16 (18%) in RPBE. On average rev-vdW-DF2 put the 7 from the gas 0.56 eV (77%) too low, the 5 splittings on the surface 0.29 eV (31%) too low and the 3 recombinations 0.28 eV (22%) too high. In rev-vdW-DF2, 29 differences between them of over 0.2 eV (0.87 on average) were 58% off, and 86% had the right sign. So rev-vdW-DF2 missed our pass mark (0.2 eV and 25%, with differences under 50% off and 85% right in sign). RPBE met it. Trends between faces are barely tested. No measured case had a halogen, a precursor or a large ligand, or was on Mo or a silicide.", "In all 26 whole reactions that were checked against tabulated enthalpies (of metal halides, carbonyls and RuO₄), all four methods put the way from the gaseous precursor to the film too far uphill, by a mean 1.6 to 1.9 eV a molecule (47% to 57% of the mean size). Their spread doesn't show this error, and how it's shared among the steps is unknown.", "A random 162 steps were searched again on PET-MAD alone, about three times as hard and from another seed. In rev-vdW-DF2 its top was over 0.1 eV lower (about 14% of a typical barrier) in 24, and that much higher in 11. Only 10 of the lower ones were converged saddles that lead to the products, and those were at most 0.5 eV lower.", "As a test of the program alone, VASP made r²SCAN+rVV10 single points on the same structures for 1099 steps of smaller fragments without spin. Its barriers differed from our DFT code's by a mean 0.004 eV (0.6% of their mean size), and by at most 0.03."], "outcome": "The top is a saddle that was converged on DFT's forces, with a negative curvature along its mode. DFT relaxations from its two sides gave the structures before and after it. Those could stop at 0.05 eV/Å, so either may be a shelf and no true minimum. It's the highest point of a path of several stages, not all of which DFT followed. The reactants are still whole on both sides of this saddle, so it only changes how they're bound. A further search went on from there towards the products, and its top lies 1.36 eV lower in rev-vdW-DF2.", "reaction_energy_eV": {"rev-vdW-DF2": -1.36, "r²SCAN+rVV10": -1.49, "optB88-vdW": -1.3, "RPBE": -0.71, "range": "0.78 eV, 64% of their mean size (0.19 eV without RPBE)", "signs": "agree"}, "in_rev-vdW-DF2": {"apart": {"Ni(CH2CHCH2)(Cp)*": "no bond to the slab", "Ni(Cp)*": "Ni to 2 Al and 2 Ni", "CH2CHCH2*": "C to 1 Ni (×2); C to 1 Al"}, "along_the_path": {"before": {"eV_against_the_top_on_the_structures_mesh": -1.22, "parting_Ni1–C2_Å": 2.0, "bonded": "no bond to the slab"}, "top": {"eV_against_the_top_on_the_structures_mesh": 0.0, "parting_Ni1–C2_Å": 1.94, "bonded": "Ni to 1 Al; C to 1 Ni (×2)"}, "after": {"eV_against_the_top_on_the_structures_mesh": -1.38, "parting_Ni1–C2_Å": 2.07, "bonded": "Ni to 1 Al and 2 Ni; C to 1 Al; C to 1 Ni (×2)"}}, "at_the_top": {"bonds_to_the_slab_Å": {"Ni1–Al(s)": [2.76], "C5–Ni(s)": [2.07], "C7–Ni(s)": [2.05]}, "own_bonds_Å": {"Ni1–C2": 1.94, "C2–C5": 1.5, "C5–C7": 1.46, "Ni1–H9": 1.77, "Ni1–C10": 2.22, "Ni1–C12": 2.15, "C10–C12": 1.41, "Ni1–C14": 2.03, "C12–C14": 1.45, "Ni1–C16": 2.1, "C14–C16": 1.44, "Ni1–C18": 2.17, "C10–C18": 1.44, "C16–C18": 1.42}, "bader_charge_e": -0.41, "bader_charges_e": {"Ni1": 0.41, "C2": -0.16, "C5": -0.14, "C7": -0.31, "C10": -0.09, "C12": -0.09, "C14": -0.11, "C16": -0.1, "C18": -0.12}, "work_function_eV": {"clean": 4.89, "with_it": 3.87}, "d_band_centre_of_the_bonded_atoms_when_clean_eV": -1.53, "largest_move_of_a_slab_atom_Å": 0.27, "wavenumbers_cm-1": "104i 35 56 61 76 84 108 123 212 230 281 302 340 388 398 551 562 572 629 659 757 778 788 813 813 818 872 875 897 909 977 995 999 1008 1037 1038 1106 1113 1155 1242 1296 1315 1332 1390 1392 1427 1451 2540 2807 2926 2948 2999 3096 3124 3132 3137 3151"}}, "notes": ["Ni(CH2CHCH2)(Cp)* is taken as it lands from the gas, with no full bond from its Ni to the slab. A form with one may be much lower, and may be the one in which it lands on another face.", "In RPBE the reactant lies above the free molecule at this structure, so that method's rates here mean little."], "run_times": ["a search for a fragment's poses with the learned potential PET-MAD (83 atoms): 592 s on 16 vCPUs (AMD EPYC).", "a search for a step's saddles with the learned potential PET-MAD, 2 runs (83 atoms): 1,708 to 1,893 s each on 16 vCPUs (AMD EPYC).", "rev-vdW-DF2 search for a saddle and its ends in our DFT code, with the learned potential PET-MAD choosing the steps, 4 runs (83 atoms): 1,214 to 6,427 s each on 16 vCPUs (AMD EPYC).", "rev-vdW-DF2 relaxation of a slab in our DFT code (64 atoms): 23 s on 16 vCPUs (AMD EPYC).", "rev-vdW-DF2 single point on a slab in our DFT code, with a search for lower electronic states, 3 runs (64 to 83 atoms): 13 to 323 s each on 16 vCPUs (AMD EPYC).", "r²SCAN+rVV10 single point on a slab in our DFT code, with a search for lower electronic states, 2 runs (64 to 83 atoms): 83 to 215 s each on 16 vCPUs (AMD EPYC).", "optB88-vdW single point on a slab in our DFT code, with a search for lower electronic states, 2 runs (64 to 83 atoms): 24 to 56 s each on 16 vCPUs (AMD EPYC).", "RPBE single point on a slab in our DFT code, with a search for lower electronic states, 2 runs (64 to 83 atoms): 21 to 42 s each on 16 vCPUs (AMD EPYC).", "searches for saddles and their ends with a learned potential, and not DFT (83 atoms): 36 s on one shared H100.", "rev-vdW-DF2 relaxation of a held top in our DFT code, with the learned potential PET-MAD choosing the steps (83 atoms): 96 s on 16 vCPUs (AMD EPYC).", "rev-vdW-DF2 force constants of an adsorbate by finite differences in our DFT code, 4 runs (83 atoms): 481 to 822 s each on 16 vCPUs (AMD EPYC, Intel Xeon)."]}